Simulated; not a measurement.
{"material": "bilayer RhTeCl", "family": "bilayers of layered halides, oxides and other crystals", "design": {"layer": "RhTeCl"}, "joint": "bilayer RhTeCl", "method": "Two layers in vacuum, at 0 K, with their atoms and lattice relaxed in r²SCAN+rVV10 (PAW, 500 eV, and 700 eV for the lattice). They are also pressed up to 1.2 Å closer and relaxed again, and the lower minimum is kept. Stiffnesses are those between the layers' centres of mass, with each plane of atoms free to move as a whole, and that for shear is the mean of two directions. The parted layers keep the joint's lattice. Where a crystal has two unlike gaps that alternate, only one is calculated. Band gaps are found on a k-mesh, where any spin–orbit shift is r²SCAN's, and any shift to HSE06 is interpolated from a mesh that may be coarser. Energies and forces have no spin–orbit coupling or dipole correction. No other stacking, magnetic order or charge-density wave is sought.", "check_against_measurements": {"summary": "The gap was compared with those of 43 bulk crystals (Crystallography Open Database), 36 of them with halogens outermost. On the 40 that gave a value it was 0.02 Å too wide on average, and 0.11 Å off in a change between two of them, against 1.0 Å for predicting none. Only three had gaps under 2 Å, which came out about 0.16 Å too narrow, and without them the error is 0.09 Å against 0.46. All but one had at most 8 atoms in a layer's cell, as only half of the list does. The comparison leaves out hydroxides, which are unchecked, and five layers with pnictogens outermost that had been compared earlier, one of which was 1.1 Å wider than its bulk crystal. The stiffnesses were compared with 13 crystals' each, nearly all from a bulk crystal's elastic constants or vibrations, which needn't be a bilayer's. A change in the shear stiffness was off by a factor of 2.3, against 2.7 for predicting none, and one in the normal stiffness by a factor of 2.6, which is no better than predicting none. Without that same pnictogen the factors are 1.5 and 1.9. The work of separation is unchecked.", "properties": {"gap between the layers": {"bar": "met", "least_change_taken_as_resolved": "0.35 Å"}}, "failed": {"normal stiffness": "an error in a change of 0.96 in the logarithm, against a bar of 0.25 and 0.88 for predicting no change"}}, "start": "The layers began as they lie in a library's structure of the crystal, in space group 12, which a learned potential had relaxed. Their gap began at 3.36 Å. Once relaxed, they were pressed 1.2 Å closer and relaxed again, which led to the same energy, within 0.002 J/m².", "spins": "The calculation has no spin polarisation, since parallel spins didn't lower the energy of one layer, as it began, by over 5 meV a cell.", "k_mesh": [15, 8], "values": {"normal_stiffness_GPa_per_nm": 45.6, "breathing_mode_per_cm": 26.5, "breathing_mode_share_of_rigid_motion": 1.0, "shear_stiffness_GPa_per_nm": 20.6, "shear_modes_per_cm": [16.7, 18.9], "gap_between_outermost_nuclei_angstrom": 3.055, "nearest_atoms": "Cl–Cl", "nearest_distance_angstrom": 3.72, "work_of_separation_J_per_m2": 0.293, "rigid_pull_angstrom_and_J_per_m2": [[-0.3615, 0.0444], [-0.1815, 0.0095], [-0.0015, 0.0], [0.1785, 0.0067], [0.3585, 0.023], [0.5385, 0.0445], [0.7185, 0.068], [0.8985, 0.0915], [1.0785, 0.114]], "one_layer_as_it_lies_in_the_joint": {"method": "HSE06 plus r²SCAN's spin–orbit shift", "band_gap_eV": 2.26}, "bilayer": {"method": "HSE06 plus r²SCAN's spin–orbit shift", "band_gap_eV": 1.9}}, "structure_before_relaxing": {"lattice_angstrom": [[3.7183, 0.0, 0.0], [0.0, 6.7324, 0.0], [0.0, 0.0, 25.92]], "symbols": ["Te", "Rh", "Te", "Rh", "Cl", "Cl", "Te", "Rh", "Te", "Rh", "Cl", "Cl"], "positions_angstrom": [[0.0, 1.874, 8.612], [0.0, 6.376, 9.932], [1.859, 0.834, 11.256], [1.859, 3.064, 9.936], [0.0, 4.235, 11.28], [1.859, 5.206, 8.588], [1.859, 5.46, 14.664], [1.859, 3.229, 15.984], [0.0, 4.419, 17.308], [0.0, 6.65, 15.988], [1.859, 1.088, 17.332], [0.0, 2.059, 14.64]], "layer": [0, 0, 0, 0, 0, 0, 1, 1, 1, 1, 1, 1]}, "structure": {"lattice_angstrom": [[3.6552, 0.0, 0.0], [0.0, 6.6212, 0.0], [0.0, 0.0, 22.68]], "symbols": ["Te", "Rh", "Te", "Rh", "Cl", "Cl", "Te", "Rh", "Te", "Rh", "Cl", "Cl"], "positions_angstrom": [[0.0, 1.837, 7.108], [0.0, 6.273, 8.464], [1.828, 0.844, 9.786], [1.828, 3.03, 8.437], [0.0, 4.158, 9.813], [1.828, 5.144, 7.071], [1.828, 5.345, 12.895], [1.828, 3.159, 14.245], [0.0, 4.353, 15.573], [0.0, 6.538, 14.217], [1.828, 1.046, 15.61], [0.0, 2.032, 12.868]], "layer": [0, 0, 0, 0, 0, 0, 1, 1, 1, 1, 1, 1]}, "run_times": ["r²SCAN+rVV10 single points (6 atoms): 16 s on 4 vCPUs (AMD EPYC).", "r²SCAN+rVV10 single points (6 atoms): 14 s on 16 vCPUs (AMD EPYC).", "r²SCAN+rVV10 relaxation of the lattice in the DFT code, 2 runs (12 atoms): 173 to 203 s each on 16 vCPUs (AMD EPYC).", "r²SCAN+rVV10 relaxation (12 atoms): 17 s on 16 vCPUs (Intel Xeon).", "r²SCAN+rVV10 relaxation, 2 runs (6 atoms): 169 to 172 s each on 4 vCPUs (Intel Xeon).", "r²SCAN+rVV10 single points, 7 runs (12 atoms): 16 to 513 s each on 16 vCPUs (AMD EPYC, Intel Xeon).", "r²SCAN+rVV10 band edges, 4 runs (6 to 12 atoms): 5 to 16 s each on 16 vCPUs (AMD EPYC).", "r²SCAN spin–orbit band edges, 2 runs (6 to 12 atoms): 57 to 323 s each on 16 vCPUs (AMD EPYC, Intel Xeon).", "HSE06 band edges, 2 runs (6 to 12 atoms): 98 to 143 s each on 16 vCPUs (AMD EPYC)."]}